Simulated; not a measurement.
{"formula": "MgH2", "space_group": "Pbcn", "property": "effective masses", "method": {"name": "r²SCAN without spin–orbit coupling or phonons, as the bare bands' conductivity masses, averaged over each edge's carriers at 300 K", "program": "The DFT code and BoltzTraP2 26.3.1", "known_error": "In our tests against HSE06 with spin–orbit coupling, r²SCAN's mean masses were 8% off for the electrons of 12 semiconductors and 13% off for the holes of nine, which were mostly too light."}, "notes": ["A carrier's mass is the harmonic mean over directions.", "The distance to the next band is the least at one k-point, among the states within 0.1 eV of the edge.", "Coordinates of k are in the reciprocal axes of the conventional cell.", "The remaining notes are on the crystal's structure and ground state.", "The gap in r²SCAN is typically 20 to 30% too narrow, by our tests."], "structure": {"cell": {"a": 4.474, "b": 5.402, "c": 4.903}, "sites": [["Mg", "4c", 0, 0.1658, 0.25], ["H", "8d", 0.2281, 0.1099, 0.5804]], "relaxed_in": "r²SCAN", "starting_structure": "a calculated one from the Materials Project"}, "values": {"electron_mass_mₑ": 0.53, "electron_masses_by_direction_mₑ": {"along c": 0.36, "along a": 0.56, "along b": 0.94}, "electron_density_of_states_mass_mₑ": 0.91, "effective_density_of_conduction_states_at_300_K_per_cm3": 2.2e+19, "conduction_bottom_at": "near k = (0.35, 0, 0)", "distance_to_the_next_conduction_band_eV": 0.49, "hole_mass_mₑ": 1.2, "hole_masses_by_direction_mₑ": {"along a": 0.92, "along b": 1.0, "along c": 2.1}, "hole_density_of_states_mass_mₑ": 1.3, "effective_density_of_valence_states_at_300_K_per_cm3": 3.8e+19, "valence_top_at": "Γ", "distance_to_the_next_valence_band_eV": 0.19}, "ground_state": {"method": "r²SCAN", "program": "dft", "energy_above_hull_meV_per_atom": 0, "magnetic_order": "none"}, "run_times": {"this_property": ["r²SCAN single point with band energies, 2 runs (12 atoms, 96 k-points): 6 s (bands at 14 k-points) and 9 s (bands at 92 k-points) on 4 vCPUs (AMD EPYC).", "r²SCAN single point with band energies, 4 runs (12 atoms, 96 k-points): from 6 s (bands at 279 k-points) to 7 s (bands at 320 k-points) on 16 vCPUs (AMD EPYC), summing to 26 s.", "BoltzTraP2, band interpolation and Boltzmann transport (12 atoms, 6 bands, 598 irreducible k-points): 53 s on 4 vCPUs (AMD EPYC).", "Together these used 11 vCPU-minutes."]}}